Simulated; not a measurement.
{"formula": "BaSr2Ca", "space_group": "Fm-3m", "property": "Bader charges", "method": {"name": "r²SCAN, with Bader's analysis of the density", "program": "our DFT code", "known_error": "In our tests on over 100 crystals, our DFT code's and VASP's mean charges of an element differed by 0.01 e in the median, and by about 0.3 e at most, in perchlorates, where our DFT code's match a calculation with all the electrons."}, "notes": ["A Bader charge is not an oxidation state: in a salt it's usually smaller, and in an alloy it also counts how the atoms share the space.", "Our own script averages the atoms' charges, and gives any maximum of the density on a bond between two like atoms of a non-metal or metalloid to those atoms.", "Electrons between the atoms, as in an electride, count as an atom's unless the density has a maximum there."], "values": {"mean_charges_e": {"Ba": 0.44, "Sr": 0.5, "Ca": -1.43}, "mean_basin_volumes_Å3": {"Ba": 49.1, "Sr": 43.0, "Ca": 80.2}}, "structure": {"cell": {"a": 9.514}, "sites": [["Ba", "4a", 0, 0, 0], ["Sr", "8c", 0.25, 0.25, 0.25], ["Ca", "4b", 0.5, 0.5, 0.5]], "relaxed_in": "r²SCAN", "starting_structure": "a calculated one from the Alexandria database"}, "ground_state": {"method": "r²SCAN", "program": "our DFT code", "energy_above_hull_meV_per_atom": 28, "magnetic_order": "none"}, "run_times": {"this_property": ["Our DFT code, r²SCAN single point with Bader charges (4 atoms, 1,024 k-points): 11 s on 4 vCPUs (AMD EPYC)."]}}